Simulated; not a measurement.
{"formula": "Tl2CeP2S7", "space_group": "P2_1/c", "property": "relaxed structure and ground state", "method": {"name": "PBE", "program": "dft", "in_general": "The crystal is relaxed with density functional theory in a plane-wave PAW code, using PBE, a GGA functional, with spin. DFT starts from a learned potential's guess (PET-MAD or PET-OMat) where that lies near the starting structure, and from the starting structure too where the guess goes far. A few collinear magnetic orders are tried wherever a moment survives, and the relaxation keeps the starting symmetry unless such an order lowers it. All this is at 0 K, for perfectly ordered crystals, without zero-point energy, spin–orbit coupling, a Hubbard U or long-range dispersion forces.", "caveats": ["Spin–orbit coupling, which is left out, may narrow or close this gap. In our tests on 202 insulators with thallium, pooled over methods from PBE and r²SCAN to hybrids and G₀W₀, it took 0.15 eV off the gap in the median, and up to 1.0."]}, "notes": ["Ce's 4f electrons are in the valence. Functionals often place such levels poorly, and we haven't tested PBE on them."], "structure": {"cell": {"a": 9.842, "b": 6.794, "c": 21.501, "beta": 110.18}, "sites": [["Tl", "4e", 0.2094, 0.0173, 0.3269], ["Tl", "4e", 0.2309, 0.5248, 0.4958], ["Ce", "4e", 0.3393, 0.0325, 0.6572], ["P", "4e", 0.018, 0.0018, 0.4512], ["P", "4e", 0.447, 0.5091, 0.3339], ["S", "4e", 0.0729, 0.2527, 0.5961], ["S", "4e", 0.0948, 0.7371, 0.1002], ["S", "4e", 0.2394, 0.0057, 0.7688], ["S", "4e", 0.2358, 0.0168, 0.4764], ["S", "4e", 0.4136, 0.0575, 0.2183], ["S", "4e", 0.4765, 0.7411, 0.3989], ["S", "4e", 0.4982, 0.2434, 0.891]], "relaxed_in": "PBE", "starting_structure": "a measured one from the Crystallography Open Database", "before_relaxation": {"space_group": "P2_1/c", "cell": {"a": 9.27, "b": 6.675, "c": 20.486, "beta": 108.41}, "sites": [["Tl", "4e", 0.1752, 0.008, 0.313], ["Tl", "4e", 0.2458, 0.5123, 0.4899], ["Ce", "4e", 0.3383, 0.0226, 0.6518], ["P", "4e", 0.0329, 0.0063, 0.4533], ["P", "4e", 0.4324, 0.5118, 0.3349], ["S", "4e", 0.0519, 0.2447, 0.6005], ["S", "4e", 0.0733, 0.7485, 0.0998], ["S", "4e", 0.2194, 0.0004, 0.7659], ["S", "4e", 0.2609, 0.0204, 0.4885], ["S", "4e", 0.4106, 0.0529, 0.2159], ["S", "4e", 0.4497, 0.7477, 0.3991], ["S", "4e", 0.4736, 0.238, 0.8943]]}}, "values": {"volume_Å3_per_atom": 28.11, "density_g_per_cm3": 4.11, "formation_energy_eV_per_atom": -0.754, "band_gap_eV": 0.24, "least_direct_gap_eV": 0.24, "magnetic_order": "ferrimagnetic", "net_spin_moment_μB_per_formula_unit": 0.5, "largest_atomic_spin_moment_μB": 0.97}, "measured": ["Measured at 175 K: a = 9.270 Å, b = 6.675 Å, c = 20.486 Å and β = 108.41° (McGuire et al., Chemistry of Materials, 2005; COD 4000520). The relaxed volume is 12.2% larger. In the measured cell, the relaxed fractional coordinates put the farthest atom 0.36 Å from its measured place."], "notes_on_the_results": {"notes": ["Relaxed Tl₂CeP₂S₇: space group P2_1/c, 48 atoms in the primitive cell, 28.11 Å³ per atom, 4.11 g/cm³", "Neighbours: Tl1 has 5 S at 3.13 to 3.58 Å [1 more S at 3.81 Å]. Tl2 has 8 S at 3.28 to 3.71 Å [1 more S at 3.98 Å]. Ce has 8 S (7 at 2.90 to 3.06 and 1 at 3.66 Å) [1 more S at 4.20 Å]. P1 has 3 S (1 at 2.02, 1 at 2.04 and 1 at 2.05 Å) and 1 P at 2.24 Å. P2 has 4 S at 2.04 to 2.08 Å. S1, S2 and S6 have 1 P at 2.04 to 2.06 Å, 1 Ce at 2.91 to 2.93 Å and 2 Tl at 3.17 to 3.71 Å. S3 has 1 P at 2.04 Å, 1 Ce at 2.90 Å and 1 Tl at 3.52 Å. S4 has 1 P at 2.02 Å, 3 Tl (1 at 3.13, 1 at 3.37 and 1 at 3.48 Å) and 1 Ce at 3.66 Å. S5 has 1 P at 2.08 Å, 2 Ce at 2.99 and 3.06 Å and 1 Tl at 3.58 Å. S7 has 1 P at 2.07 Å, 1 Ce at 2.94 Å and 2 Tl at 3.15 and 3.28 Å. The shortest Ce–P distance is 3.49 Å and Tl–P 3.77 Å.", "Formation energy: −0.754 eV per atom, from hcp Tl (space group P6_3/mmc), fcc Ce (space group Fm-3m), black P (space group Cmce; measured enthalpies usually start from red P or else from white P, which lies higher) and orthorhombic S₈ (space group Fddd).", "Magnetism: undecided, since the lowest states are too close to rank with confidence. One has opposed spins and no net moment, and the results here are for another, which is ferrimagnetic, with a net moment of 0.50 μB per formula unit (μ₀M = 0.017 T). Spins are opposed in half of the Ce–Ce pairs at 5.36 Å and in none at 6.79 Å. The moments within atomic spheres, whose radii are about 0.4 of each atom's shortest bond and so grow with it, are Ce 0.97 and −0.95 μB.", "No state is clearly lower than this one, of those found from 15 collinear starts. On the structure relaxed from parallel spins, rougher runs with fewer k-points give the states these energies in meV per Ce, by the share of Ce–Ce pairs that are opposed: none at 5.35 Å, none at 6.78 Å, all at 7.74 Å and none at 8.48 Å, −0.6; all at 5.35 Å, none at 6.78 Å, none at 7.74 Å and all at 8.48 Å, −0.3; parallel, 0; half at 5.35 Å, all at 6.78 Å, all at 7.74 Å and all at 8.48 Å, 0.0; this order (half at 5.35 Å, none at 6.78 Å, half at 7.74 Å and half at 8.48 Å), +0.7. With each relaxed and with the full k-points, this state lies 0.8 meV per Ce below parallel spins. In the rougher runs, an opposed order at +0.5 meV per Ce has a gap in PBE that is 0.07 eV wider than parallel spins'. The list leaves out further states, from +0.1 up.", "This order shifts atoms by up to 0.02 Å, which is averaged out in the structure above. Before that averaging, 3/4 of Ce has 8 S (7 at 2.90 to 3.05 and 1 at 3.66 Å) and 1/4 has 8 S (7 at 2.89 to 3.07 and 1 at 3.68 Å).", "Band gap (PBE): 0.24 eV, direct, at the zone-boundary point k = (0.5, 0, 0). Both edges belong to the majority spin. The valence bands are as high at the zone-boundary point k = (0, 0.5, 0.5), to within 0.01 eV. Spin–orbit coupling, which is left out, may narrow or close this gap. In our tests on 202 insulators with thallium, pooled over methods from PBE and r²SCAN to hybrids and G₀W₀, it took 0.15 eV off the gap in the median, and up to 1.0. Here k is in the reciprocal axes of the conventional cell."], "on_the_method": {"caveats": ["Its ground state is ferrimagnetic by opposed spins, unequal in size or number, on sites that are all alike in the starting structure."]}}, "run_times": {"this_calculation": ["The learned potential PET-MAD, first guess at the structure, which DFT may not use (48 atoms): 18 s on 4 vCPUs (AMD EPYC).", "PBE single point, 20 runs (spin-polarised): from 47 s (48 atoms, 12 k-points, light settings) to 7.8 min (96 atoms, 8 k-points, light settings) on 16 vCPUs, summing to 70 min.", "PBE single point (48 atoms, 12 k-points, light settings): 47 s on 4 vCPUs (Intel Xeon).", "PBE relaxation, 6 runs (spin-polarised): from 6.4 min (48 atoms, 36 k-points, 2 steps) to 48 min (96 atoms, 15 k-points, 17 steps) on 16 vCPUs, summing to 2.5 h.", "PBE single point with band energies, 2 runs (48 atoms, 36 k-points, spin-polarised): 18 min (bands at 71 k-points) and 20 min (bands at 51 k-points) on 32 vCPUs (AMD EPYC).", "Together these used 79 vCPU-hours."]}}